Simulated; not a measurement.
{"formula": "K3Cu3Th2S7", "space_group": "Cmcm", "property": "the gap in a hybrid whose exact exchange follows the crystal's screening at every distance", "method": {"name": "a range-separated dielectric-dependent hybrid, starting from the crystal as relaxed in r²SCAN", "program": "dft", "run_in": "DD-RSH-CAM with spin–orbit coupling", "in_general": "DD-RSH-CAM (Chen et al., 2018, Phys. Rev. Materials 2, 073803) has full exact exchange at short range, and at long range a share 1/ε∞, by r²SCAN. Elements beyond Ni bring spin–orbit coupling, except beside some lanthanides. Zero-point motion is omitted. On 37 semiconductors without O or Cu, at measured cells, its mean error was 0.16 eV, and plain HSE06's 0.22. Many oxides' gaps are 0.5 to 1 eV too wide. The DFT code gives the permittivity, the screening and the levels. Our own scripts fit the range, and find the band edges, taking levels between the k-mesh's points from a like hybrid of shorter range.", "caveats": ["Its structure was published in Pbcn, which lies within 0.1 Å of Cmcm, the group used here."]}, "notes": ["The DFT code calculated the crystal as relaxed in r²SCAN, with no atom moved, and made its orbitals self-consistent in the dielectric-dependent hybrid DD-RSH-CAM. Here its share of exact exchange falls from 100% at short range to 18.9% at long range, and the rest is PBE's. The share is half way down when two electrons are 0.38 Å apart."], "caution": "Some of these results are doubtful; see the notes after them.", "values": {"band_gap_by_DD-RSH-CAM_in_eV": 3.11, "excess_of_the_least_direct_gap_over_the_band_gap_by_DD-RSH-CAM_in_eV": 0, "electronic_permittivity_by_r²SCAN": 5.29, "inverse_range_of_the_screening_in_Å⁻¹": 1.26}, "structure": {"cell": {"a": 4.057, "b": 14.172, "c": 24.698}, "sites": [["K", "4c", 0, 0.0693, 0.25], ["K", "8f", 0, 0.454, 0.5618], ["Cu", "4c", 0, 0.3417, 0.25], ["Cu", "8f", 0, 0.2627, 0.0372], ["Th", "8f", 0, 0.1904, 0.6418], ["S", "4c", 0, 0.7496, 0.25], ["S", "8f", 0, 0.1427, 0.532], ["S", "8f", 0, 0.1819, 0.1196], ["S", "8f", 0, 0.4346, 0.1728]], "relaxed_in": "r²SCAN", "starting_structure": "a calculated one from the Materials Project"}, "notes_on_the_results": {"notes": ["The share at long range is the inverse of the electronic permittivity, which by perturbation theory in r²SCAN is 5.29, the mean of the principal values 4.02, 5.85 and 6.01.", "The inverse range, μ = 1.26 Å⁻¹, is fitted to the screening, as calculated at 1612 wavevectors in the random-phase approximation on r²SCAN's bands.", "Band gap in DD-RSH-CAM, with spin–orbit coupling: 3.11 eV, direct, at the zone-boundary point k = (0, 1, 0). Without the coupling the band gap is the same. The change that the coupling makes was found on a coarser k-mesh. Here k is in the reciprocal axes of the conventional cell.", "Where a band edge is made of f levels, DD-RSH-CAM's gap can be far too wide. In our tests of CeO₂ and ThO₂, whose f shells are empty, it is 5.0 and 7.3 eV, where HSE06 gives 3.6 and 6.1. In our tests DD-RSH-CAM gives Cu₂O its measured gap, but makes those of CuCl, CuBr and CuI 0.5 to 0.8 eV too wide."], "on_the_method": {"caveats": ["Where a band edge is made of f levels, DD-RSH-CAM's gap can be far too wide. In our tests of CeO₂ and ThO₂, whose f shells are empty, it is 5.0 and 7.3 eV, where HSE06 gives 3.6 and 6.1. In our tests DD-RSH-CAM gives Cu₂O its measured gap, but makes those of CuCl, CuBr and CuI 0.5 to 0.8 eV too wide."]}}, "run_times": {"this_calculation": ["r²SCAN DFPT permittivity and Born charges with their ground state (30 atoms, 40 k-points, further k-points of its own for the field's response): 2.6 min on 16 vCPUs (AMD EPYC).", "RPA@r²SCAN dielectric matrix at one q-point with its ground state (30 atoms, 3 k-points, 2,962 empty bands, 100 eV screening cutoff): 4.2 min on 16 vCPUs (AMD EPYC).", "DD-RSH-CAM single point, 2 runs (30 atoms): 2.8 min (15 k-points) and 5.2 min (20 k-points) on 32 vCPUs (Intel Xeon).", "DD-RSH-CAM's screened stand-in single point with band energies, 2 runs (30 atoms): 5.6 min (20 k-points, bands at 2 k-points) and 8.6 min (15 k-points, bands at 3 k-points) on 32 vCPUs.", "r²SCAN+SOC single point with band energies (30 atoms, 15 k-points, with a search for the band edges over many further k-points): 86 s on 16 vCPUs (AMD EPYC).", "DD-RSH-CAM+SOC single point (30 atoms, 15 k-points): 85 min on 32 vCPUs (AMD EPYC).", "DD-RSH-CAM's screened stand-in+SOC single point with band energies (30 atoms, 15 k-points, bands at 1 k-point): 7.2 h on 8 vCPUs (Intel Xeon).", "Together these used 117 vCPU-hours."]}}